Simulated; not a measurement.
{"formula": "La", "space_group": "Fm-3m", "property": "vacancy", "of": {"defect": "La vacancy", "charge": 0}, "method": {"name": "r²SCAN supercell, relaxed in a fixed cell", "program": "dft", "known_error": "In 25 pure metals the vacancy's energy was 0.3 eV from the measured one on average and up to 1.1 eV off; no alloy or metallic compound was checked, and of magnetic compounds only two oxides, whose O vacancies were 0.3 and 0.9 eV too high."}, "notes": ["It is in a supercell of 48 atoms that repeats every 12.9 Å.", "Its cell was run without spin, so no moment was looked for.", "The remaining notes are on the crystal's structure and ground state.", "A real form can lie above another if it is made at high pressure or temperature. DFT can also misrank two forms, as r²SCAN puts rutile above anatase, and hcp Co above bcc."], "values": {"formation_energy_with_its_atom_put_in_its_element_eV": 1.42, "the_same_with_no_atom_moved_eV": 1.54, "formation_energy_with_its_atom_put_in_this_form_of_it_eV": 1.43, "element_as": "double hcp La (space group P6_3/mmc)", "change_of_net_moment_muB": null}, "structure": {"cell": {"a": 5.286}, "sites": [["La", "4a", 0, 0, 0]], "relaxed_in": "r²SCAN", "starting_structure": "a measured one from the Crystallography Open Database"}, "ground_state": {"method": "r²SCAN", "program": "dft", "energy_above_hull_meV_per_atom": 12, "magnetic_order": "none"}, "notes_on_the_results": {"notes": ["Relaxing moves the nearest atoms: 12 La by between 0.51 Å inwards and 0.18 Å outwards.", "A learned potential (PET-OMat) gave DFT its first guess, and found no other low minimum by pushing the atoms around this vacancy. From the undistorted crystal, DFT reached the same energy.", "The remaining notes are on the crystal's structure and ground state.", "Another structure of this formula, a measured one (COD 9008525) in space group P6_3/mmc, lies 11 meV per atom below the crystal."]}, "run_times": {"this_property": ["The learned potential PET-OMat, relaxations of a supercell with a vacancy (47 atoms, 1 defect position): 20 s on 16 vCPUs (Intel Xeon).", "r²SCAN relaxation in a fixed cell, 3 runs (12 k-points): from 67 s (48 atoms, 5 steps) to 3.1 min (47 atoms, 9 steps) on 16 vCPUs (AMD EPYC), summing to 6.4 min.", "r²SCAN single point, 2 runs (1 atom): 7 s (576 k-points) and 29 s (4,800 k-points) on 4 vCPUs (AMD EPYC).", "r²SCAN single point, 3 runs: from 49 s (47 atoms, 12 k-points) to 4.6 min (48 atoms, 100 k-points) on 16 vCPUs (AMD EPYC), summing to 9.8 min.", "Together these used 4.4 vCPU-hours.", "Its runs, timed or not, include those on the perfect crystal, but not any shared ones behind its element's energy."]}}